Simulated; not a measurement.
{"fragment": "SiF", "formula": "SiF", "covered_by": "Si*, 21 in the cell, or 13.7 a nm²", "face": "NbSi₂(10-12)", "about": "Part of a network of reactions for the thermal atomic layer deposition of NbSi2 on itself. The slab was cut from the crystal at rev-vdW-DF2's lattice (a = 4.810, c = 6.607 Å), and is 7.6 Å thick, with its lowest 52% of atoms held and Si outermost. In rev-vdW-DF2 it had the lowest surface energy, by only 1 to 3%, of 24 endings of 6 low-index faces that aren't polar, each in its smallest cell, at chemical potentials midway between those of the film's equilibria with its two neighbouring solids. In rev-vdW-DF2's tests of this slab with Cl, CO and an adatom, a finer k-mesh than the energies' moved an energy of adsorption by up to 0.006 eV (0.5%), a wider cell (where the site was the same) by 0.01 eV (1.0%), and more held layers by 0.03 eV (2.5%), where the percentages are of those energies' mean size.", "method": "Plane-wave PAW DFT in our DFT code. rev-vdW-DF2 made the structures and vibrations, from starts that learned potentials proposed, and r²SCAN+rVV10, optB88-vdW and RPBE are single points on those structures. optB88-vdW is close kin to rev-vdW-DF2, so their agreement shows little. RPBE has no dispersion, so it binds large fragments too weakly, to the slab and to each other. A star marks what is adsorbed. Energies are electronic, with no zero-point energy unless they say so. PET-MAD ran with D3 dispersion. The slab is Nb27Si60, with its lowest 45 atoms held, in a cell of 1.53 nm² by 25 Å, with a dipole correction. Its k-mesh is 2×2 shifted for structures and 3×3 shifted for energies, which are extrapolated from a Gaussian smearing of 0.2 eV. Each energy had a search for lower electronic states. rev-vdW-DF2's also tested for a magnet, and the other methods have spin only where it found one. In a bond or a structure the slab's atoms are marked (s) and the layer's (l), and z is from the slab's highest atom under the layer alone. Atoms count as bonded within 1.22 times the sum of their covalent radii plus 0.1 Å, and hollows of different stacking aren't told apart. Wavenumbers are with the slab held still, so by the reduced mass the stretch of a bond to one of its atoms is too low, by up to about half where that atom is much the lighter. The layer is held still too, so the stretch of a heavy atom's bond to one of its light atoms can be several times too low. The layer serves as the surface. Its atoms stay near their places in the lowest arrangement found in which all touch the slab, and none of the slab's moves by over about 1.8 Å. Each energy is taken against that layer alone. Whatever the equation names is added to the whole layer. Whether such a layer would form, or last at a process's temperature, isn't tested here.", "the_layer_alone_in_rev-vdW-DF2": {"copies_by_their_bonds": {"Si to 1 Nb and 1 Si": 9, "Si to 1 Si": 4, "Si to 2 Nb and 2 Si": 2, "Si to 1 Nb and 3 Si": 2, "Si to 1 Nb and 2 Si": 2, "Si to 2 Nb and 1 Si": 1, "Si to 2 Si": 1}, "contacts_of_bonding_length_between_copies": {"Si–Si": 29}}, "known_errors": ["Against 9 binding energies of H, O and small molecules on Ru, Rh and Ir, derived from measurements, the mean absolute error was 0.33 eV (29% of the mean size) in rev-vdW-DF2, 0.49 (43%) in r²SCAN+rVV10, 0.33 (29%) in optB88-vdW and 0.29 (25%) in RPBE. In rev-vdW-DF2, all of them were too strong. RPBE's error is mostly that of NH₃ and two alkanes, which it binds too weakly or not at all. In rev-vdW-DF2, 7 differences between them of over 0.2 eV (0.61 on average) were 25% off, and 100% had the right sign. So rev-vdW-DF2 missed our pass mark (0.2 eV and 25%, with differences under 50% off and 85% right in sign). Trends between faces are barely tested. No measured case had a halogen, a precursor or a large ligand, or was on Mo or a compound.", "That check is of clean faces. Among spectators only two values were checked, water's binding among O on Ru and CO's barrier to burning among O on Rh (with 0.44 of a layer, against the measured 0.5), and the mean absolute error was 0.18 eV (20% of the mean size) in rev-vdW-DF2, 0.33 (37%) in r²SCAN+rVV10, 0.18 (21%) in optB88-vdW and 0.27 (30%) in RPBE. These are too few for a pass.", "A lower arrangement may exist. A fragment that is no step's reactant has seldom had such a start.", "Of 161 random states and tops on covered faces, a search twice as long from another seed found one lower by over 0.1 eV for 29 (18%), by 1.12 eV at most, and only a higher one for 25. It found one for 1 of the 2 that had none.", "In 14 random cases with no spin in the narrower cells, VASP's r²SCAN+rVV10 gave the saddles' heights over their two ends within 0.008 eV of this program's on average (1.0% of their mean size), and 0.04 eV at worst."], "search": "The learned potential PET-MAD relaxed 40 starts, and then 16 changes to the lowest. Another learned potential relaxed the lowest again, with more starts. DFT relaxed 5 of the proposed structures.", "reaction": "HF(g) + SiH4(g) → SiF* + 2.5 H2(g)", "its_energy_eV": {"covered": {"rev-vdW-DF2": -1.37, "r²SCAN+rVV10": -1.56, "optB88-vdW": -1.29, "RPBE": -0.93, "range": "0.63 eV, 49% of their mean size (0.27 eV without RPBE)", "signs": "agree"}, "clean": {"rev-vdW-DF2": -1.89, "r²SCAN+rVV10": -1.92, "optB88-vdW": -1.78, "RPBE": -1.48}}, "rise_from_the_clean_face_eV": {"rev-vdW-DF2": 0.53, "r²SCAN+rVV10": 0.37, "optB88-vdW": 0.48, "RPBE": 0.55, "range": "0.18 eV, 37% of their mean size (0.16 eV without RPBE)", "signs": "agree"}, "in_rev-vdW-DF2": {"bonded": "Si to 4 Si", "bonded_on_the_clean_face": "Si to 2 Nb and 3 Si", "bonds_to_the_slab_Å": {"Si2–Si(l)": [2.38, 2.39, 2.4], "Si2–Si(s)": [2.79]}, "own_bonds_Å": {"F1–Si2": 1.62}, "bader_charge_e": 0.04, "bader_charges_e": {"F1": -0.86, "Si2": 0.9}, "work_function_eV": {"the_layer_alone": 4.68, "with_it": 4.82}, "wavenumbers_cm-1": "102 132 196 305 327 805", "structure_Å": "F1 0.00 0.00 4.05; Si2 0.29 -0.30 2.49; Si(s) 0.57 0.18 -0.25; Si(l) -1.66 -0.29 1.08; Si(l) 1.96 1.19 1.69; Si(l) 0.90 -2.46 1.65"}, "doubts": ["Some of these results are doubtful; see the notes after them."], "notes_on_the_results": {"doubts": ["SiF* moves distant atoms of the slab or the layer by up to 0.43 Å, so its energy may include a change of the face itself."]}, "run_times": ["a search for a fragment's layers with the learned potential PET-MAD (120 atoms): 4,608 s on 16 vCPUs (AMD EPYC).", "anneals by molecular dynamics, and relaxations with a learned potential, and not DFT (108 atoms): 109 s on one shared H100.", "relaxations with a learned potential, and not DFT, 2 runs (108 to 110 atoms): 1 to 9 s each on one shared H100.", "rev-vdW-DF2 relaxation of a slab in our DFT code, 10 runs (108 to 110 atoms): 69 to 208 s each on 16 vCPUs (AMD EPYC, Intel Xeon).", "rev-vdW-DF2 single point on a slab in our DFT code, with a search for lower electronic states, 4 runs (108 to 110 atoms): 40 to 626 s each on 16 vCPUs (AMD EPYC, Intel Xeon).", "a search for a fragment's poses with the learned potential PET-MAD (110 atoms): 354 s on 16 vCPUs (Intel Xeon).", "r²SCAN+rVV10 single point on a slab in our DFT code, with a search for lower electronic states, 2 runs (108 to 110 atoms): 116 to 246 s each on 16 vCPUs (AMD EPYC, Intel Xeon).", "optB88-vdW single point on a slab in our DFT code, with a search for lower electronic states, 2 runs (108 to 110 atoms): 65 to 66 s each on 16 vCPUs (AMD EPYC).", "RPBE single point on a slab in our DFT code, with a search for lower electronic states, 2 runs (108 to 110 atoms): 37 to 81 s each on 16 vCPUs (AMD EPYC).", "rev-vdW-DF2 force constants of an adsorbate by finite differences in our DFT code (110 atoms): 146 s on 16 vCPUs (AMD EPYC)."]}